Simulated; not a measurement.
{"formula": "CH7CuN9", "space_group": "C2/c", "property": "Bader charges", "method": {"name": "r²SCAN+rVV10, with Bader's analysis of the density", "program": "our DFT code", "known_error": "In our tests on over 100 crystals, our DFT code's and VASP's mean charges of an element differed by 0.01 e in the median, and by about 0.3 e at most, in perchlorates, where our DFT code's match a calculation with all the electrons."}, "notes": ["Sites are numbered by element in the order of the structure's list, and are given only where an element's atoms differ by 0.05 e or more.", "A Bader charge is not an oxidation state: in a salt it's usually smaller, and in an alloy it also counts how the atoms share the space.", "Our own script averages the atoms' charges, and gives any maximum of the density on a bond between two like atoms of a non-metal or metalloid to those atoms.", "The remaining notes are on the crystal's structure and ground state.", "r²SCAN makes azides too stable beside N₂. So an azide can seem stable though the real one would release energy by giving off N₂.", "Without a U, the gap in r²SCAN+rVV10 of a compound with moments on an open d shell can be several times too narrow.", "r²SCAN+rVV10 can choose the wrong magnetic order, or give one to a crystal that really has none."], "structure": {"cell": {"a": 11.586, "b": 5.663, "c": 10.769, "beta": 114.98}, "sites": [["Cu", "4c", 0.25, 0.25, 0], ["C", "4e", 0, 0.7717, 0.25], ["N", "4a", 0, 0, 0], ["N", "8f", 0.0544, 0.4125, 0.3036], ["N", "8f", 0.0913, 0.3629, 0.8392], ["N", "8f", 0.1111, -0.0008, 0.0646], ["N", "8f", 0.2379, 0.4847, 0.6167], ["H", "4e", 0, 0.9619, 0.25], ["H", "8f", 0.1535, 0.3965, 0.5765], ["H", "8f", 0.1949, 0.1415, 0.3715], ["H", "8f", 0.2548, 0.463, 0.2135]], "relaxed_in": "r²SCAN+rVV10", "starting_structure": "a measured one from the Crystallography Open Database"}, "values": {"mean_charges_e": {"Cu": 1.16, "C": 1.08, "N": -0.56, "H": 0.4}, "charges_of_unlike_sites_e": {"N1": -0.25, "N2": -0.14, "N3": -0.8, "N4": -0.29, "N5": -1.15, "H1": 0.16, "H2": 0.43, "H3": 0.44, "H4": 0.44}, "mean_basin_volumes_Å3": {"Cu": 9.8, "C": 7.0, "N": 13.1, "H": 3.5}}, "ground_state": {"method": "r²SCAN+rVV10", "program": "our DFT code", "energy_above_hull_meV_per_atom": 209, "magnetic_order": "antiferromagnetic"}, "run_times": {"this_property": ["Our DFT code, r²SCAN+rVV10 single point with Bader charges (36 atoms, 120 k-points, spin-polarised): 50 s on 16 vCPUs (AMD EPYC)."]}}